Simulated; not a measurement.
{"formula": "ZrSi2", "space_group": "Cmcm", "property": "relaxed structure and formation energy", "method": {"name": "r²SCAN", "program": "our DFT code", "known_error": "On alloys and other crystals with few anions or none in our tests, it missed measured formation enthalpies by 0.05 eV per atom and volumes by 1.5% on average. Its competing phases and elements may have used one too. Put on one zero, their energies agreed within 0.13 meV per atom in nine of ten, but about one magnetic run in fifty ended in another state."}, "notes": ["A learned potential took the relaxation's first steps, and DFT finished it. No distortion of lower symmetry was looked for, except any that an order of spins or orbitals brings, so the crystal may be unstable against one.", "The hull is built from a list of measured and predicted phases of these elements, in the same method. Most of those were relaxed by a learned potential and then loosely by DFT, which in a few left the potential's cell as it was.", "In our tests the cohesive energies of 22 transition metals missed by 0.4 eV per atom on average, and a compound carries its elements' errors in proportion.", "The states at the Fermi level are averaged over about 0.1 eV.", "A label such as Si1 counts that element's sites, in the structure's order.", "The formation energy is relative to ω-Zr (lower in r²SCAN than its usual form) and diamond Si."], "values": {"formation_energy_eV_per_atom": -0.658, "energy_above_hull_meV_per_atom": 0, "cohesive_energy_eV_per_atom": 5.67, "band_gap_eV": 0.0, "states_at_fermi_level_per_eV_per_atom": 0.21, "unenhanced_sommerfeld_coefficient_mJ_per_K2_per_mol_of_atoms": 0.5, "density_g_per_cm3": 4.87, "volume_Å3_per_atom": 16.75, "magnetic_order": "none", "dimensions_of_bonding": 3, "is_polar": false, "nearest_neighbours_Å": {"Si–Si": 2.39, "Zr–Si": 2.72}, "neighbours": {"Zr": "10 Si (4 at 2.72, 4 at 2.82 and 2 at 2.98 Å) and 6 Zr (2 at 3.65, 2 at 3.67 and 2 at 3.69 Å)", "Si1": "2 Si at 2.39 Å (100° apart) and 6 Zr (4 at 2.72 and 2 at 2.98 Å)", "Si2": "4 Si at 2.60 Å and 4 Zr at 2.82 Å"}, "lowest_mixture_of_other_formulas": [{"formula": "ZrSi", "space_group": "Cmcm", "share_of_atoms": 0.667, "formation_energy_eV_per_atom": -0.98, "structure_is_from": "the Materials Project"}, {"formula": "Si", "share_of_atoms": 0.333}], "energy_above_that_mixture_meV_per_atom": -4}, "measured": ["Measured at an unlisted temperature: a = 3.706 Å, b = 14.735 Å and c = 3.672 Å (Zatorska et al., Journal of Alloys and Compounds 346, 154, 2002; COD 1532424). The relaxed volume is 0.2% larger. In the measured cell, the relaxed fractional coordinates put every atom within 0.01 Å of its measured place.", "The measured hardness is 10.9 GPa, a Vickers hardness, by indentation, on a hot-pressed polycrystal (Jayakody et al., Advances in Applied Ceramics, 2022).", "Measured: band gap 0 eV (metallic, no gap).", "Measured: density 4.9 g/cm³ (theoretical density).", "Measured: density 4880 kg/m³ (orthorhombic).", "Measured: density 4.9 g/cm³ (300 K).", "Measured: formation enthalpy -159 kJ/mol (C49, 298 K).", "Measured: formation enthalpy -159 kJ/mol, or -0.551 eV/atom (298 K).", "Measured: formation enthalpy -162 kJ/mol.", "Measured: volume 16.79 Å³/atom (diffraction).", "Measured: volume 16.71 Å³/atom (diffraction)."], "structure": {"cell": {"a": 3.687, "b": 14.87, "c": 3.666}, "sites": [["Zr", "4c", 0, 0.1059, 0.25], ["Si", "4c", 0, 0.4483, 0.25], ["Si", "4c", 0, 0.7497, 0.25]], "relaxed_in": "r²SCAN", "before_relaxation": {"source": "a measured one from the Crystallography Open Database", "space_group": "Cmcm", "cell": {"a": 3.706, "b": 14.735, "c": 3.672}, "sites": [["Zr", "4c", 0, 0.1054, 0.25], ["Si", "4c", 0, 0.4478, 0.25], ["Si", "4c", 0, 0.7504, 0.25]]}}, "repeats": [{"of": "relaxation and ground state", "report": ["VASP relaxed ZrSi₂ again in r²SCAN, from our DFT code's structure but with its own starting spins, with VASP's own PAW files and energies of the elements. Our DFT code's values are in brackets.", "It has space group Cmcm, with a = 3.688 Å (3.687 Å), b = 14.879 Å (14.870 Å), c = 3.664 Å (3.666 Å), and no atom shifted by more than 0.002 Å within the cell.", "Formation energy: −0.655 eV per atom (−0.658).", "Volume: 16.75 Å³ per atom (16.75).", "Gap: 0.00 eV (0.00)."], "run_times": {"this_calculation": ["The learned potential PET-OMat, finite-difference Hessian to precondition DFT's relaxation, 2 runs (6 atoms): 8 s each on 4 vCPUs (Intel Xeon)."]}}], "notes_on_the_results": {"notes": ["Learned potentials relaxed some other structures of this formula and put them higher, and DFT didn't calculate them. The nearest is in space group Fddd, and is estimated to lie about 145 meV per atom higher.", "The relaxed crystal is itself among the listed phases, one from the Materials Project, and the Materials Project or the COD lists a sample in its space group.", "No lower state came from starting with parallel spins.", "Its electrons could fill whole bands, but these overlap the next by at least 1.09 eV."]}, "run_times": {"relaxation_and_ground_state": ["Our DFT code, r²SCAN single point, 5 runs (6 atoms): from 5 s (320 k-points, light settings) to 20 s (896 k-points) on 4 vCPUs (Intel Xeon), summing to 74 s.", "Our DFT code, r²SCAN relaxation (6 atoms, 384 k-points, 5 steps): 23 s on 4 vCPUs (Intel Xeon).", "Our DFT code, r²SCAN relaxation (6 atoms, 896 k-points, 4 steps): 14 s on 16 vCPUs (Intel Xeon).", "Our DFT code, r²SCAN single point with band energies (6 atoms, 448 k-points, bands at 351 k-points): 15 s on 16 vCPUs (Intel Xeon).", "Together these used 14 vCPU-minutes."]}}